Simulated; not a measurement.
{"material": "amorphous SiO₂/largely crystalline HfO₂ with an oxide layer of Ce, at 3.6×10¹⁴ cations/cm²", "family": "thinner and thicker dipole layers between amorphous silica and largely crystalline hafnia", "design": {"dopant": "Ce", "codopant": null, "share": 50, "cations": 4}, "added_cations_1e14_per_cm2": {"Ce": 3.63}, "method": "Learned potentials made this structure. NEP89 quenched the two films, and PET-MAD relaxed them, and then, with every mass set to 25 u, melted the middle of the stack at 5000 K, held it at 3200 K for 4.5 ps, cooled it to 1400 K in 9 ps and then to 100 K, and relaxed it. r²SCAN at 500 eV (PAW, Γ point, dipole correction) then relaxed it for up to 12 steps, towards 0.12 eV/Å. Atoms tagged 0 stayed where the potentials put them, and those tagged 2 moved as one body. The undoped stacks' and crystalline oxides' values were calculated beforehand in the DFT code, with the same PAW files. A threshold shift is the vacuum step of a blank, which is the same stack with a layer of HfO₂, less this stack's. The blank's layer has as many cations as this one. What HSE06 adds to the blank is taken from a blank with eight. No cell was tested for whether bonds still join the silica to the hafnia.", "check_against_measurements": "At this dose the method failed its check. With La, Al and Y, mean shifts from the blank were 0.165 V off, where predicting no shift gives 0.166, though the three came out in the measured order. From the stack with no layer, which wasn't the check's zero, they were 0.05 V off. The measured values were interpolated or scaled from other doses, and the other elements and quantities are unchecked at this one. No measured shift was compared for Ce.", "limits": "There is no silicon channel, gate metal or fixed charge, and the layer was put at the interface by hand. The potentials have no explicit long-range electrostatics. PET-MAD's energies favour large dipoles more than r²SCAN's do, so it probably exaggerates differences between layers. The slab's free faces can set its gap. The melt's height is fixed by an assumed volume for each oxide, which the added thickness mostly repeats.", "note": "This is one small glass. Its step scatters from glass to glass by 0.6 to 1.2 V, depending on the layer, so only the mean of many is a prediction. A state's shares are as the DFT code divides it among the atoms, and another division would give other shares.", "zero_of_the_shifts": "The blank only adds HfO₂ to HfO₂, which should shift nothing, yet its vacuum step lies 0.21 ± 0.05 V from that of the stack with no layer, for an unknown cause. So the zero of these shifts is unsure by about that much, and those from the blank were mostly more negative than the measured ones.", "threshold_shift_of_all_cells_V": {"mean": -0.343, "standard_error": 0.061, "cells": 125, "mean_from_the_stack_with_no_layer": -0.133}, "left_out_of_the_mean_because": "the gap was under 0.2 eV", "r2SCAN": {"vacuum_step_hafnia_less_silica_eV": -0.841, "slab_gap_eV": 0.114, "highest_filled_state_shares": {"O": 0.91, "Si": 0.06, "Hf": 0.0, "Ce": 0.03}, "lowest_empty_state_shares": {"O": 0.06, "Si": 0.0, "Hf": 0.0, "Ce": 0.93}, "threshold_shift_V": -0.535, "largest_force_left_eV_per_angstrom": 0.063, "dopants": {"Ce": {"effective_coordination_number": 3.4, "oxygen_bond_angstrom": 2.128, "share_of_its_oxygens_on_Si": 0.15, "share_of_its_oxygens_on_Hf": 0.77}}, "Si_O_Si_bridges": 43, "oxygens_on_one_Si": 10, "O_O_bonds": 0}, "structure_from_the_learned_potentials": {"cell_angstrom": [10.5, 10.5, 28.0], "elements": "O O O O Si O O Si O O O Si O O Si O O Si O O O O O O O O O O Si O Si O Si O O Si O Si O O O O Si O Si O O Si O O Si Si Si O O Si O O O O O Si Si O Si Si O Si Si Si O O O O O O O O O O Hf Hf Hf Hf Hf O Hf O O Hf Hf O O O O O O O O Hf O O O Hf Hf O Hf O O Hf Hf O Hf O O Hf O O O O O O Hf O O Hf Hf Hf O O Hf Hf Hf O Hf O O O O O O O O O O Ce O O Ce O Ce O O O Ce O", "tags": "010000101011000010001100101101100111011101101010101010001111111000110110212121212221211122121222221122121221111222212111122112112111222211111221111111111111", "positions_angstrom": [[1.927, 1.31, 7.608], [7.39, 9.373, 16.897], [3.949, 4.829, 5.837], [0.362, 1.265, 5.487], [1.901, 1.433, 5.975], [4.692, 8.739, 5.353], [6.477, 5.958, 12.922], [2.369, 4.428, 5.967], [1.122, 1.399, 12.222], [0.579, 6.617, 7.411], [9.744, 6.34, 11.802], [4.91, 5.558, 12.744], [9.398, 4.539, 7.188], [5.057, 4.369, 8.038], [8.849, 8.543, 6.033], [2.846, 0.21, 5.461], [0.807, 9.318, 11.916], [0.757, 1.27, 8.725], [10.086, 7.746, 5.312], [2.122, 8.178, 5.832], [9.223, 0.389, 11.546], [8.509, 4.254, 10.903], [7.41, 8.107, 5.4], [7.438, 3.297, 8.413], [5.328, 1.696, 7.677], [5.612, 6.641, 6.647], [4.901, 7.879, 9.465], [2.487, 8.12, 10.379], [5.364, 5.053, 6.607], [0.65, 3.916, 12.198], [4.384, 2.823, 11.325], [6.166, 9.104, 7.471], [8.04, 3.655, 6.936], [2.846, 3.065, 10.962], [0.144, 5.103, 9.532], [8.951, 8.001, 9.164], [9.86, 1.13, 7.92], [0.118, 0.159, 12.481], [4.528, 1.297, 11.916], [0.591, 2.432, 9.865], [2.357, 2.89, 5.414], [8.037, 9.118, 9.913], [0.29, 4.402, 13.74], [6.804, 4.389, 6.126], [1.299, 2.728, 11.308], [1.598, 4.3, 7.423], [8.242, 8.574, 12.532], [5.981, 8.136, 6.163], [6.736, 0.1, 11.625], [1.528, 5.65, 5.212], [5.137, 10.431, 11.268], [9.491, 1.085, 6.333], [5.773, 2.948, 8.458], [8.904, 10.156, 5.881], [3.611, 9.394, 7.659], [0.962, 7.053, 5.894], [2.72, 8.177, 15.592], [10.464, 8.151, 9.697], [8.439, 6.518, 9.559], [1.175, 10.431, 9.585], [5.534, 2.893, 10.162], [8.081, 9.68, 11.415], [4.014, 7.811, 10.815], [8.875, 8.168, 7.607], [4.966, 9.235, 8.55], [0.256, 5.11, 7.926], [4.244, 6.376, 11.495], [9.389, 5.538, 10.458], [3.306, 9.262, 6.059], [1.144, 9.009, 10.355], [5.027, 10.418, 9.668], [8.444, 2.309, 6.113], [2.544, 6.585, 22.726], [9.181, 4.762, 13.929], [2.54, 1.336, 22.729], [8.108, 2.427, 13.489], [6.042, 9.025, 22.784], [6.186, 10.42, 19.156], [4.289, 1.375, 20.774], [10.242, 8.855, 16.668], [9.543, 5.214, 21.254], [4.292, 2.628, 22.358], [0.793, 7.877, 22.356], [9.626, 6.897, 16.546], [7.791, 7.878, 22.356], [9.51, 1.554, 16.437], [0.992, 4.84, 18.201], [9.246, 10.263, 19.035], [7.791, 1.378, 20.774], [0.792, 2.627, 22.357], [1.71, 9.099, 17.113], [2.543, 9.026, 22.788], [4.029, 5.887, 14.034], [0.794, 4.099, 20.968], [0.788, 1.376, 20.772], [2.542, 3.777, 22.786], [9.541, 6.582, 22.726], [7.789, 6.627, 20.771], [1.722, 0.397, 16.355], [4.307, 9.625, 18.776], [6.04, 6.584, 22.726], [9.542, 3.773, 22.779], [0.854, 2.756, 18.022], [2.544, 10.464, 21.259], [2.652, 6.115, 15.483], [6.042, 1.335, 22.729], [6.042, 5.214, 21.255], [6.349, 9.13, 14.486], [0.472, 3.097, 14.739], [7.862, 4.723, 18.196], [1.786, 2.354, 16.239], [7.792, 9.351, 20.968], [6.042, 10.464, 21.258], [9.543, 9.022, 22.78], [6.043, 3.776, 22.783], [7.601, 8.826, 18.77], [4.29, 6.625, 20.769], [8.051, 2.724, 18.448], [2.128, 4.424, 16.505], [2.469, 10.295, 19.002], [6.037, 5.158, 19.024], [4.292, 4.098, 20.969], [4.292, 7.876, 22.356], [8.685, 7.44, 14.905], [8.25, 6.974, 17.952], [7.792, 2.628, 22.357], [8.328, 6.604, 13.154], [8.577, 3.117, 15.394], [4.292, 9.349, 20.97], [4.454, 6.236, 16.607], [9.641, 1.624, 18.403], [4.392, 6.33, 18.582], [9.544, 10.464, 21.256], [0.796, 9.35, 20.97], [2.542, 5.213, 21.256], [7.792, 4.1, 20.967], [3.213, 8.014, 18.218], [9.44, 4.792, 16.642], [7.032, 3.932, 16.409], [1.052, 6.641, 17.14], [3.832, 2.374, 16.382], [9.542, 1.332, 22.729], [0.791, 6.625, 20.772], [2.694, 5.251, 19.112], [10.143, 10.496, 13.985], [7.68, 2.523, 11.568], [5.715, 7.968, 18.591], [9.668, 4.979, 19.146], [8.481, 9.954, 15.214], [4.638, 10.226, 16.893], [5.179, 8.39, 15.82], [4.902, 3.928, 12.401], [1.136, 5.683, 14.208], [7.097, 1.431, 15.612], [5.717, 1.897, 17.004], [4.512, 9.039, 11.822]]}, "structure_after_r2SCAN": {"cell_angstrom": [10.5, 10.5, 28.0], "elements": "O O O O Si O O Si O O O Si O O Si O O Si O O O O O O O O O O Si O Si O Si O O Si O Si O O O O Si O Si O O Si O O Si Si Si O O Si O O O O O Si Si O Si Si O Si Si Si O O O O O O O O O O Hf Hf Hf Hf Hf O Hf O O Hf Hf O O O O O O O O Hf O O O Hf Hf O Hf O O Hf Hf O Hf O O Hf O O O O O O Hf O O Hf Hf Hf O O Hf Hf Hf O Hf O O O O O O O O O O Ce O O Ce O Ce O O O Ce O", "tags": "010000101011000010001100101101100111011101101010101010001111111000110110212121212221211122121222221122121221111222212111122112112111222211111221111111111111", "positions_angstrom": [[1.927, 1.31, 7.608], [7.515, 9.274, 16.943], [3.949, 4.829, 5.837], [0.362, 1.265, 5.487], [1.901, 1.433, 5.975], [4.692, 8.739, 5.353], [6.443, 5.964, 12.918], [2.369, 4.428, 5.967], [1.108, 1.401, 12.187], [0.579, 6.617, 7.411], [9.727, 6.345, 11.796], [4.877, 5.562, 12.752], [9.398, 4.539, 7.188], [5.057, 4.369, 8.038], [8.849, 8.543, 6.033], [2.846, 0.21, 5.461], [0.806, 9.318, 11.928], [0.757, 1.27, 8.725], [10.086, 7.746, 5.312], [2.122, 8.178, 5.832], [9.213, 0.357, 11.521], [8.487, 4.28, 10.891], [7.41, 8.107, 5.4], [7.438, 3.297, 8.413], [5.338, 1.7, 7.688], [5.612, 6.641, 6.647], [4.887, 7.884, 9.47], [2.464, 8.123, 10.363], [5.364, 5.053, 6.607], [0.662, 3.924, 12.177], [4.385, 2.824, 11.326], [6.166, 9.104, 7.471], [8.04, 3.655, 6.936], [2.849, 3.035, 10.919], [0.133, 5.11, 9.53], [8.925, 8.009, 9.169], [9.86, 1.13, 7.92], [0.109, 0.163, 12.471], [4.532, 1.301, 11.913], [0.564, 2.445, 9.849], [2.357, 2.89, 5.414], [7.988, 9.091, 9.946], [0.25, 4.346, 13.724], [6.804, 4.389, 6.126], [1.3, 2.732, 11.283], [1.598, 4.3, 7.423], [8.266, 8.563, 12.59], [5.981, 8.136, 6.163], [6.724, 0.064, 11.673], [1.528, 5.65, 5.212], [5.13, 10.427, 11.275], [9.491, 1.085, 6.333], [5.772, 2.957, 8.462], [8.904, 10.156, 5.881], [3.611, 9.394, 7.659], [0.962, 7.053, 5.894], [2.793, 7.982, 15.69], [10.431, 8.173, 9.709], [8.42, 6.518, 9.539], [1.166, 10.44, 9.592], [5.554, 2.893, 10.168], [8.065, 9.643, 11.454], [3.986, 7.818, 10.814], [8.875, 8.168, 7.607], [4.966, 9.235, 8.55], [0.256, 5.11, 7.926], [4.204, 6.393, 11.515], [9.378, 5.561, 10.447], [3.306, 9.262, 6.059], [1.126, 9.015, 10.361], [5.054, 10.418, 9.671], [8.444, 2.309, 6.113], [2.678, 6.362, 22.744], [9.151, 4.714, 13.889], [2.674, 1.112, 22.747], [8.062, 2.473, 13.284], [6.176, 8.802, 22.803], [6.326, 10.12, 19.214], [4.423, 1.152, 20.793], [10.33, 8.622, 16.63], [9.677, 4.99, 21.272], [4.426, 2.405, 22.377], [0.927, 7.654, 22.374], [9.718, 6.651, 16.522], [7.925, 7.654, 22.374], [9.629, 1.442, 16.428], [1.112, 4.59, 18.284], [9.377, 10.045, 19.021], [7.925, 1.154, 20.792], [0.926, 2.404, 22.375], [1.773, 8.928, 17.205], [2.677, 8.802, 22.806], [4.02, 5.859, 14.066], [0.928, 3.876, 20.986], [0.922, 1.153, 20.791], [2.677, 3.553, 22.804], [9.675, 6.358, 22.745], [7.924, 6.404, 20.79], [1.74, 0.198, 16.404], [4.439, 9.425, 18.792], [6.174, 6.361, 22.744], [9.676, 3.55, 22.798], [0.907, 2.528, 18.054], [2.679, 10.24, 21.278], [2.664, 5.926, 15.569], [6.176, 1.112, 22.747], [6.176, 4.991, 21.274], [6.383, 8.855, 14.56], [0.366, 2.988, 14.662], [7.943, 4.486, 18.188], [1.63, 2.148, 16.17], [7.926, 9.127, 20.987], [6.176, 10.241, 21.277], [9.677, 8.798, 22.798], [6.177, 3.552, 22.801], [7.73, 8.622, 18.798], [4.424, 6.402, 20.788], [8.1, 2.515, 18.423], [2.12, 4.164, 16.508], [2.58, 10.069, 19.001], [6.151, 4.967, 19.034], [4.426, 3.875, 20.987], [4.426, 7.653, 22.374], [8.727, 7.307, 14.923], [8.357, 6.78, 17.922], [7.927, 2.405, 22.375], [8.308, 6.547, 13.161], [8.611, 2.93, 15.316], [4.426, 9.125, 20.988], [4.468, 5.968, 16.646], [9.684, 1.432, 18.426], [4.503, 6.124, 18.629], [9.678, 10.24, 21.275], [0.93, 9.127, 20.988], [2.677, 4.99, 21.274], [7.926, 3.877, 20.986], [3.337, 7.812, 18.237], [9.387, 4.569, 16.581], [7.004, 3.656, 16.359], [1.115, 6.383, 17.209], [3.737, 2.127, 16.011], [9.677, 1.108, 22.747], [0.925, 6.401, 20.79], [2.836, 5.001, 19.128], [10.116, 10.561, 13.973], [7.765, 2.452, 11.368], [5.822, 7.76, 18.46], [9.754, 4.738, 19.131], [8.57, 9.719, 15.244], [4.744, 10.074, 16.908], [5.212, 8.128, 15.899], [4.844, 3.942, 12.401], [1.099, 5.581, 14.299], [7.245, 1.235, 15.404], [5.63, 1.752, 16.608], [4.474, 9.051, 11.817]]}, "run_times": ["melt and quench of 2 cells with the learned potential PET-MAD, 64 runs (156 atoms): 2,606 to 5,207 s each on 4 vCPUs (AMD EPYC, Intel Xeon).", "r²SCAN relaxation, 128 runs (156 atoms): 310 to 4,120 s each on 16 vCPUs (AMD EPYC, Intel Xeon).", "HSE06 single point, 4 runs (156 atoms): 414 to 1,351 s each on 16 vCPUs (AMD EPYC)."]}